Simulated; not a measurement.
{"formula": "Nb2Te9", "space_group": "P-1", "property": "relaxed structure and formation energy", "method": {"name": "r²SCAN+rVV10", "program": "dft", "known_error": "On crystals of molecules or chains in our tests, it missed measured formation enthalpies by 0.07 eV per atom and volumes by 3% on average. Its competing phases and elements may have used one too. Put on one zero, their energies agreed within 0.13 meV per atom in nine of ten, but about one magnetic run in fifty ended in another state."}, "notes": ["A learned potential took the relaxation's first steps, and DFT finished it. No distortion of lower symmetry was looked for, except any that an order of spins or orbitals brings, so the crystal may be unstable against one.", "The values with spin–orbit coupling rest on a further run, with no atom moved. All the others leave it out.", "The hull is built from a list of measured and predicted phases of these elements, in the same method. Most of those were relaxed by a learned potential and then loosely by DFT, which in a few left the potential's cell as it was.", "In our tests the cohesive energies of 22 transition metals missed by 0.4 eV per atom on average, and a compound carries its elements' errors in proportion.", "A label such as Nb1 counts that element's sites, in the structure's order.", "The formation energy is relative to bcc Nb and trigonal Te.", "Our list of phases has no other structure of this formula, so none was compared.", "Without spin–orbit coupling, a narrow gap in r²SCAN+rVV10 of a compound of Sb, Te, Hg or Tl can be too wide as well as too narrow."], "caution": "Some of these results are doubtful; see the notes after them.", "values": {"formation_energy_eV_per_atom": -0.331, "energy_above_hull_meV_per_atom": 19, "cohesive_energy_eV_per_atom": 3.61, "band_gap_eV": 0.54, "gap_is_direct": false, "least_direct_gap_eV": 0.6, "density_g_per_cm3": 6.13, "volume_Å3_per_atom": 32.87, "magnetic_order": "none", "formation_energy_with_spin_orbit_eV_per_atom": -0.325, "band_gap_with_spin_orbit_eV": 0.52, "least_direct_gap_with_spin_orbit_eV": 0.6, "dimensions_of_bonding": 1, "is_polar": false, "nearest_neighbours_Å": {"Te–Te": 2.69, "Nb–Te": 2.84}, "neighbours": {"Nb1 and Nb2": "8 Te at 2.84 to 2.96 Å and 1 Nb at 3.01 to 3.02 Å", "Te1 and Te9": "2 Te at 2.77 to 3.01 Å and 1 Nb at 2.88 to 2.89 Å", "Te2, Te3, Te4, Te6, Te7 and Te8": "1 Te at 2.69 to 2.77 Å and 2 Nb at 2.84 to 2.96 Å", "Te5": "2 Nb at 2.92 Å and 2 Te at 2.97 and 3.01 Å"}, "lowest_mixture_of_other_formulas": [{"formula": "NbTe4", "space_group": "P4/ncc", "share_of_atoms": 0.909, "formation_energy_eV_per_atom": -0.385, "structure_is_from": "the Materials Project"}, {"formula": "Te", "share_of_atoms": 0.091}], "energy_above_that_mixture_meV_per_atom": 19}, "structure": {"cell": {"a": 9.001, "b": 8.99, "c": 9.113, "alpha": 99.9, "beta": 94.48, "gamma": 92.22}, "sites": [["Nb", "2i", 0.0796, 0.1341, 0.1021], ["Nb", "2i", 0.4158, 0.4022, 0.3665], ["Te", "2i", 0.0616, 0.5932, 0.7794], ["Te", "2i", 0.076, 0.8349, 0.1736], ["Te", "2i", 0.1202, 0.2803, 0.4201], ["Te", "2i", 0.1773, 0.0157, 0.815], ["Te", "2i", 0.2347, 0.4225, 0.0908], ["Te", "2i", 0.3058, 0.6798, 0.5111], ["Te", "2i", 0.3909, 0.0866, 0.203], ["Te", "2i", 0.4565, 0.3074, 0.6518], ["Te", "2i", 0.4606, 0.6914, 0.9144]], "relaxed_in": "r²SCAN+rVV10", "before_relaxation": {"source": "a guess, made by putting other elements into another crystal's structure, and relaxing or resizing it with learned potentials", "space_group": "P-1", "cell": {"a": 9.233, "b": 9.374, "c": 9.429, "alpha": 101.31, "beta": 95.86, "gamma": 93.84}, "sites": [["Nb", "2i", 0.0803, 0.1345, 0.1013], ["Nb", "2i", 0.4139, 0.4043, 0.3648], ["Te", "2i", 0.0593, 0.6082, 0.7836], ["Te", "2i", 0.0838, 0.848, 0.1685], ["Te", "2i", 0.126, 0.2803, 0.4107], ["Te", "2i", 0.1675, 0.0197, 0.8234], ["Te", "2i", 0.2289, 0.4188, 0.0982], ["Te", "2i", 0.3085, 0.6621, 0.5192], ["Te", "2i", 0.3891, 0.1018, 0.1907], ["Te", "2i", 0.4626, 0.3069, 0.6355], ["Te", "2i", 0.4724, 0.6735, 0.9122]]}}, "notes_on_the_results": {"notes": ["With a gap as narrow as this crystal's, r²SCAN+rVV10 can put the wrong valley lowest, as it does in Ge.", "The strongest bonds, judged by their lengths, form chains, and the shortest contact between those is Te–Te at 3.57 Å.", "No moments survive from a start with parallel spins.", "The band gap is indirect, from the zone-boundary point k = (0, 0.5, −0.5) to a point near k = (0.4, 0.34, −0.57). At their nearest, the two edges' k-points lie 0.30 Å⁻¹ apart. The least direct gap lies at a point near k = (0.43, 0.4, −0.48). Here k is in the reciprocal axes of the conventional cell."]}, "run_times": {"relaxation_and_ground_state": ["The learned potential PET-MAD, first guess at the structure, which DFT may not use (22 atoms): 15 s on 4 vCPUs (AMD EPYC).", "r²SCAN+rVV10 single point, 3 runs (22 atoms): from 11 s (3×3×3 k-mesh) to 21 s (64 k-points) on 16 vCPUs (AMD EPYC), summing to 52 s.", "r²SCAN+rVV10 relaxation, 2 runs (22 atoms): 27 s (60 k-points, 2 steps) and 49 s (24 k-points, 11 steps) on 16 vCPUs.", "r²SCAN+rVV10 single point with band energies, 3 runs (22 atoms, 36 k-points): from 26 s (bands at 45 k-points) to 58 s (bands at 132 k-points) on 16 vCPUs (AMD EPYC), summing to 1.9 min.", "r²SCAN+rVV10+SOC single point with band energies (22 atoms, 3×3×3 k-mesh, bands at 15 k-points): 55 s on 16 vCPUs (AMD EPYC).", "Together these used 80 vCPU-minutes."]}}